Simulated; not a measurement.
{"step": "Si–Si + H₂O → Si–OH + H–Si", "site": "a vacancy of O", "place": "2.0 Å into the amorphous SiO₂ from interface 1, Si(001) under SiO₂", "stack": "SiO₂ on Si(001) (model 3)", "series": ["the reactions of one O vacancy (at O200, a vacancy of O) in a stack of SiO₂ on Si(001) (model 3), by the reagent", "the step Si–Si + H₂O → Si–OH + H–Si, at the O vacancy of amorphous SiO₂ in a stack of SiO₂ on Si(001) (model 3), by its depth at interface 1, Si(001) under SiO₂", "Si–Si + H₂O → Si–OH + H–Si, at the vacancy that O200 leaves in a stack of SiO₂ on Si(001) (model 3), and in stacks of the same bonding, by the channel's share of Ge"], "model": "The clean cell has 208 atoms and is 10.9 × 10.9 Å in the plane. It repeats 18 Å of Si and 12 Å of amorphous SiO₂, with no vacuum. In the plane the Si has r²SCAN's lattice constant (a = 5.444 Å). The film is one small, fully bonded network of about 2.2 g/cm³, which stands in for the glass. The channel's atoms with one, two and three bonds to O number 2, 5 and 2 at interface 1, and 2, 5 and 0 at interface 2. The cell is one of 48 networks that were annealed by switching bonds under a model of springs, with six H atoms on chosen sorts of site. The learned potential PET-MAD relaxed the lowest, and r²SCAN chose among eight for a low energy, a clean gap, a small field in the channel and a usual density. The cell was aged until 47 anneals and pushes with PET-MAD proposed nothing that r²SCAN put 0.01 eV lower. r²SCAN then relaxed its atoms and its period. A real interface has many local structures, and this is only one. The disorder of so small a cell leaves a built-in field of about 0.5 V/nm in the film, in HSE06, which shifts its levels with depth.", "method": "Plane-wave PAW DFT in our DFT code, with waves that fade out about a cutoff of 510 eV and end at 561, the one k-point (¼, ¼, ¼) and 0.01 eV of Gaussian smearing. A model of springs sketched routes for this step, with its possible partners and the sides from which they meet. A learned potential followed those, and proposed 4 routes. The meta-GGA r²SCAN took a single point at each one's top, and relaxed the ends of the lowest 1, with all atoms free in a fixed lattice. It ran a climbing-image nudged elastic band of five inner images on 1 of them. The screened hybrid HSE06 then relaxed that route's ends and band again. The values in the double range-separated hybrid HISS are single points on HSE06's structures. The values in r²SCAN+rVV10 and the GGA RPBE are single points on r²SCAN's structures. The periodic images of each stage's fitted dipole are removed by this study's own model of layered dielectrics. Every functional's start, top and end were solved with a search for lower electronic states. This is one step at one site of one model, and another mechanism can be lower. The energies have no vibrations, tunnelling or temperature.", "known_errors": "Against 10 measured activation energies of H₂'s reaction with dangling bonds and of the H's loss, with zero-point terms, HSE06 was 0.35 eV off on average (16% of their size). That missed our marks, but beat predicting no change between like cases. The others' mean misses were: HISS 0.36 eV (17%), r²SCAN 0.39 eV (18%). At the Si and Ge of a channel, its barriers counted from H₂ in the gas were on average 0.33 eV too low (21%), and its energies to free an H atom 0.48 eV too high (18%). Some of the measured barriers count from H₂ dissolved in the oxide, which could move that first error by 0.1 eV (6%) either way. Those are all in Si, SiGe, SiC or SiO₂, and no other material's, passivant's or step's energy was checked. In 162 cases drawn at random, a wider search from another seed found a top over 0.1 eV lower in r²SCAN for 11, by up to 1.05 eV (65% of its barrier). In 124 cases, VASP's r²SCAN barrier on the same structures differed by 0.01 eV on average (0.9%). A site alone was relaxed once from the clean stack's structure, with no search for lower forms. ", "conventions": "The reaction energy is the end's less the start's. Each is this route's own local minimum, with the reactants or the products side by side, and their lowest form can lie well under it. Atoms keep their numbers in the clean stack, but for added ones and the site's own H, which follow those, and z runs across the layers. Each near atom is given in one periodic image, so a bond may cross the cell's edge. An IAO charge is an atom's charge in our DFT code's intrinsic atomic orbitals.", "bonds_in_HSE06": {"broken": ["Si105–Si117", "O209–H211"], "formed": ["Si105–H211", "Si117–O209"]}, "barrier_eV": {"HSE06": 1.01, "HISS": 1.05, "r²SCAN": 1.02, "r²SCAN+rVV10": 1.04, "RPBE": 1.05}, "reverse_barrier_eV": {"HSE06": 2.18, "HISS": 2.47, "r²SCAN": 2.2, "r²SCAN+rVV10": 2.16, "RPBE": 1.87}, "reaction_energy_eV": {"HSE06": -1.17, "HISS": -1.42, "r²SCAN": -1.18, "r²SCAN+rVV10": -1.12, "RPBE": -0.82}, "agreement_of_the_functionals": {"spread_of_the_barrier": "0.04 eV, or 4% of HSE06's barrier", "all_give_the_reaction_energy_one_sign": true}, "paths": {"HSE06": {"distance_along_it_angstrom": [0.0, 1.04, 1.52, 2.41, 3.39, 4.92, 5.13], "uncorrected_energy_eV": [0.0, 0.24, 0.49, 1.02, -0.68, -1.16, -1.17], "lengths_angstrom": {"Si105–Si117": [2.48, 2.56, 2.66, 3.11, 3.52, 3.6, 3.59], "Si105–H211": [3.17, 2.69, 2.43, 2.03, 1.47, 1.48, 1.48], "Si117–O209": [2.21, 2.11, 2.05, 1.85, 1.65, 1.64, 1.64], "O209–H211": [0.97, 0.97, 0.96, 1.04, 1.9, 2.28, 2.3]}}, "r²SCAN": {"distance_along_it_angstrom": [0.0, 0.62, 1.53, 2.46, 3.41, 4.29, 5.22], "uncorrected_energy_eV": [0.0, 0.07, 0.47, 1.02, -0.67, -1.09, -1.18], "lengths_angstrom": {"Si105–Si117": [2.49, 2.52, 2.64, 3.08, 3.48, 3.63, 3.59], "Si105–H211": [3.19, 2.93, 2.46, 1.99, 1.47, 1.47, 1.48], "Si117–O209": [2.22, 2.16, 2.07, 1.86, 1.66, 1.64, 1.64], "O209–H211": [0.98, 0.98, 0.97, 1.07, 1.93, 2.21, 2.31]}}}, "hydrogen's_vibrations_in_r²SCAN": {"moving_atoms_with_all_others_held": ["H211"], "harmonic_modes_per_cm": {"start": [702, 1237, 3413], "top": [426, 958, 1948], "end": [745, 835, 2182]}, "note": "The top's unstable mode needs atoms that are held here, so it isn't among these, and the top's zero-point term keeps a mode too many.", "zero_point_energy_to_add_eV": {"barrier": {"H": -0.125, "D": -0.089}, "reverse_barrier": {"H": -0.027, "D": -0.019}, "reaction_energy": {"H": -0.099, "D": -0.07}}}, "rates": {"about": "Estimates as (kT/h) exp(−barrier/kT), with any zero-point term above, and with no entropy or tunnelling. They are for atoms that already lie as at that end, so the supply of a reactant isn't in them. A barrier under 0.15 eV has none, nor has a path with no top between its ends, or an end that is held or that lies over a dip. The isotope ratio is from the harmonic partition functions of the modes above. An error of 0.1 eV is a factor of 18 at 125 °C, and of 6 at 400 °C.", "forward at 125 °C": {"log10_per_second": {"HSE06": 1.7, "HISS": 1.2, "r²SCAN": 1.6, "r²SCAN+rVV10": 1.3, "RPBE": 1.2}, "spread_in_decades": 0.5, "rate_over_that_with_D_for_every_moving_H": 2.6}, "forward at 400 °C": {"log10_per_second": {"HSE06": 6.5, "HISS": 6.2, "r²SCAN": 6.4, "r²SCAN+rVV10": 6.3, "RPBE": 6.2}, "spread_in_decades": 0.3, "rate_over_that_with_D_for_every_moving_H": 1.7}, "reverse at 125 °C": {"log10_per_second": {"HSE06": -14.3, "HISS": -18.0, "r²SCAN": -14.6, "r²SCAN+rVV10": -14.1, "RPBE": -10.4}, "spread_in_decades": 7.6, "rate_over_that_with_D_for_every_moving_H": 1.2}, "reverse at 400 °C": {"log10_per_second": {"HSE06": -3.0, "HISS": -5.1, "r²SCAN": -3.1, "r²SCAN+rVV10": -2.8, "RPBE": -0.7}, "spread_in_decades": 4.4, "rate_over_that_with_D_for_every_moving_H": 1.1}}, "electrons_in_HSE06": {"gap of Si, eV": 1.13, "start": {"iao_charges": {"O209": -0.71, "H210": 0.4, "H211": 0.39, "Si117": 1.45, "Si105": 0.45}}, "top": {"iao_charges": {"O209": -0.68, "H210": 0.43, "H211": 0.3, "Si117": 1.74, "Si105": 0.24}, "localised orbitals over the valence edge of Si": [{"eV": -0.58, "spin": "both", "filling": 1.0, "largest_shares": {"Si105": 0.14, "H211": 0.09, "Si100": 0.05, "Si103": 0.04}}]}, "end": {"iao_charges": {"O209": -0.85, "H210": 0.41, "H211": -0.14, "Si117": 1.82, "Si105": 0.68}}}, "ends_in_HSE06": {"start": [{"atom": "O209", "bonds_angstrom": {"H210": 0.965, "H211": 0.973}, "bond_angles_degrees": [105.4]}, {"atom": "H210", "bonds_angstrom": {"O209": 0.965}}, {"atom": "H211", "bonds_angstrom": {"O209": 0.973}}, {"atom": "Si117", "bonds_angstrom": {"O198": 1.636, "O183": 1.648, "O206": 1.675, "Si105": 2.483}, "bond_angles_degrees": [88.2, 100.2, 103.8, 106.4, 123.5, 125.8]}, {"atom": "Si105", "bonds_angstrom": {"O174": 1.678, "Si100": 2.337, "Si103": 2.421, "Si117": 2.483}, "bond_angles_degrees": [94.0, 96.2, 103.3, 112.6, 117.2, 130.1]}], "end": [{"atom": "O209", "bonds_angstrom": {"H210": 0.96, "Si117": 1.637}, "bond_angles_degrees": [116.2]}, {"atom": "H210", "bonds_angstrom": {"O209": 0.96}}, {"atom": "H211", "bonds_angstrom": {"Si105": 1.481}}, {"atom": "Si117", "bonds_angstrom": {"O206": 1.614, "O198": 1.615, "O183": 1.619, "O209": 1.637}, "bond_angles_degrees": [102.2, 106.0, 106.0, 107.6, 115.8, 119.7]}, {"atom": "Si105", "bonds_angstrom": {"H211": 1.481, "O174": 1.655, "Si100": 2.249, "Si103": 2.374}, "bond_angles_degrees": [100.4, 106.8, 108.6, 112.1, 112.1, 116.1]}]}, "near_atoms_in_HSE06_angstrom": {"start": {"H211": [-0.87, -1.05, -0.1], "O209": [-0.21, -1.04, 0.61], "H210": [-0.34, -1.87, 1.09], "Si105": [0.66, 1.69, -0.57], "Si117": [0.01, 0.87, 1.68], "O208": [-1.56, -1.28, -1.77], "O183": [-1.53, 0.57, 2.19], "Si103": [2.2, 0.31, -1.84], "O203": [0.45, -3.02, -1.25], "O206": [0.32, 2.41, 2.27], "O198": [0.99, -0.01, 2.64], "Si98": [-0.38, -2.28, -2.44], "O174": [1.38, 3.09, 0.01], "O201": [3.2, -0.56, 1.51], "Si125": [3.39, -0.82, -0.09], "Si99": [-2.81, -0.32, -2.31], "O152": [2.94, -2.38, -0.35], "O190": [-3.49, 0.3, -0.97], "Si100": [-0.62, 2.73, -2.23], "Si123": [1.73, -3.46, -0.37], "Si137": [2.42, -0.67, 2.94], "Si135": [1.03, 3.64, 1.5], "Si126": [-2.22, -0.61, 3.05], "O188": [1.2, -3.65, 1.13], "O166": [-2.96, -1.76, 2.17], "H106": [-1.57, 3.68, -1.59], "O168": [-1.09, -1.45, 3.87], "O157": [-1.32, -3.74, 1.79], "Si127": [0.11, -4.45, 2.01], "Si124": [-2.81, -3.38, 2.36], "Si93": [0.94, 4.03, -3.46]}, "top, those over 0.1 Å from the start": {"H211": [0.0, 0.0, 0.0], "O209": [-0.09, -0.66, 0.8], "H210": [-0.88, -1.22, 0.74], "Si105": [0.65, 1.74, -0.82], "Si117": [-0.06, 0.71, 2.03], "O183": [-1.61, 0.51, 2.46], "Si103": [2.22, 0.37, -1.96], "O203": [0.37, -2.84, -1.12], "O206": [0.28, 2.29, 2.16], "O198": [0.97, 0.0, 3.04], "O201": [2.98, -0.47, 1.49], "Si125": [3.3, -0.76, -0.1], "O190": [-3.58, 0.34, -1.03], "Si100": [-0.59, 2.84, -2.4], "Si126": [-2.34, -0.73, 3.22], "H106": [-1.52, 3.78, -1.72], "O168": [-1.17, -1.55, 3.98], "O157": [-1.37, -3.86, 1.81], "Si124": [-2.83, -3.47, 2.4], "Si93": [0.97, 4.11, -3.59]}, "end, those over 0.1 Å from the start": {"H211": [-0.55, 1.28, -0.35], "O209": [0.4, -0.4, 0.89], "H210": [-0.32, -0.57, 0.29], "Si105": [0.54, 1.94, -1.1], "Si117": [0.07, 0.55, 2.18], "O208": [-1.64, -1.12, -1.79], "O183": [-1.52, 0.36, 2.47], "Si103": [2.13, 0.37, -1.92], "O203": [0.29, -2.76, -1.06], "O206": [0.37, 2.13, 2.1], "O198": [1.06, -0.04, 3.31], "Si98": [-0.47, -2.15, -2.37], "O174": [1.24, 3.07, -0.11], "O201": [3.04, -0.47, 1.61], "Si125": [3.21, -0.72, -0.01], "Si99": [-2.87, -0.19, -2.37], "O152": [2.81, -2.29, -0.25], "O190": [-3.68, 0.39, -1.08], "Si100": [-0.64, 3.06, -2.64], "Si123": [1.59, -3.37, -0.34], "Si137": [2.52, -0.72, 3.13], "Si135": [1.01, 3.46, 1.44], "Si126": [-2.29, -0.83, 3.24], "O188": [1.14, -3.81, 1.13], "O166": [-3.01, -1.93, 2.29], "H106": [-1.55, 3.97, -1.9], "O168": [-1.14, -1.67, 4.0], "O157": [-1.39, -3.99, 1.91], "Si127": [0.09, -4.59, 2.07], "Si124": [-2.85, -3.56, 2.46], "Si93": [0.99, 4.25, -3.74]}}, "run_times": ["r²SCAN relaxation in our DFT code (208 atoms): 37 s on 16 vCPUs (AMD EPYC).", "r²SCAN single point with a search for lower states in our DFT code, 5 runs (207 to 210 atoms): 67 to 286 s each on 16 vCPUs (AMD EPYC, Intel Xeon).", "sketches of the reaction's routes from a model of springs: 5 s on 2 vCPUs (AMD EPYC).", "searches for saddles and their ends with a learned potential, and not DFT (210 atoms): 124 s on one shared H100.", "r²SCAN single point in our DFT code, 4 runs (210 atoms): 41 to 84 s each on 16 vCPUs (AMD EPYC 9755, Intel Xeon, Intel Xeon 6975P-C).", "r²SCAN relaxation of a reaction's end in our DFT code, 3 runs (207 to 210 atoms): 54 to 68 s each on 16 vCPUs (AMD EPYC).", "r²SCAN elastic band in our DFT code (210 atoms): 445 s on 16 vCPUs (AMD EPYC).", "HSE06 relaxation in our DFT code (208 atoms): 17 s on one H200.", "HSE06 single point with a search for lower states in our DFT code (208 atoms): 27 s on one H200.", "HSE06 relaxation of a reaction's end in our DFT code, 2 runs (207 to 210 atoms): 319 to 330 s each on 16 vCPUs (Intel Xeon).", "HSE06 relaxation of a reaction's end in our DFT code (210 atoms): 12 s on one H100.", "HSE06 elastic band in our DFT code (210 atoms): 81 s on one H100.", "HSE06 single point with a search for lower states in our DFT code, 4 runs (207 to 210 atoms): 27 to 31 s each on one H100.", "HISS single point with a search for lower states in our DFT code, 4 runs (207 to 210 atoms): 40 to 41 s each on one H100.", "HISS single point with a search for lower states in our DFT code (208 atoms): 50 s on one H200.", "RPBE single point with a search for lower states in our DFT code, 5 runs (207 to 210 atoms): 50 to 102 s each on 16 vCPUs (AMD EPYC, Intel Xeon).", "r²SCAN+rVV10 single point with a search for lower states in our DFT code, 5 runs (207 to 210 atoms): 67 to 251 s each on 16 vCPUs (AMD EPYC, Intel Xeon).", "r²SCAN displacements of hydrogen in our DFT code, 3 runs (210 atoms): 95 to 147 s each on 16 vCPUs (AMD EPYC, Intel Xeon)."]}